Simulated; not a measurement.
{"formula": "CsCoNpSe3", "space_group": "Cmcm", "property": "orbital make-up of the electronic states", "method": {"name": "r²SCAN+rVV10, with Löwdin's projections of the states", "program": "our DFT code", "known_error": "In our tests on 61 crystals, our DFT code and VASP agreed within 0.05 eV on a centre and 1 point on a share nine times in ten, but another choice of orbitals often changes a share by 10 to 60% of itself, and typically moves a centre by 0.1 eV, or by 0.3 for an early metal's d and 0.7 for a metal's p."}, "notes": ["Our DFT code projects the states on free atoms' orbitals, made orthogonal by Löwdin's method, and our own script averages over energy, so counts and shares are approximate.", "A shell's centre is the mean energy of the middle 80% of its filled states, over all its element's atoms, and its marks are the means around their 10% and 90% points. Its count includes its share of the bonds, so a formally empty shell has one too.", "Energies are from the valence-band top, and states are counted down to −12 eV, or −17 for Cs 5p, Np 6d and Se 4p. A shell may have gaps between its marks, so its centre is a mean and needn't be a level. Weight in a distant band can pull a mark far out, and the centre too.", "In reality the 5f states of Np are much changed by spin–orbit coupling and by correlation, which are left out, so their figures are only a rough guide.", "The shares of the highest filled and the lowest empty state are means over any states that are degenerate with them. Those within 0.3 eV can differ, since a flatter band nearby can outweigh that state.", "The rest of the states lies in shells that aren't named, such as most elements' outer s, or in no orbital, as between the atoms. Most metals' empty p shells aren't projected on, so their neighbours' counts and shares take in part of that weight.", "The empty d shell of Cs isn't projected on, so the other atoms' shares take in part of that weight.", "The d shell of Np is wide enough to take in part of the neighbours' states, so its weight in the filled states can be too high.", "These states are calculated without spin–orbit coupling, which would split Cs 5p and Se 4p.", "The remaining notes are on the crystal's structure and ground state.", "A partly filled 5f shell has several states in r²SCAN, and a calculation can end in one that is up to 0.1 eV per atom above the lowest, with another gap and another ranking of the magnetic orders.", "The ground state's moments on neptunium are the spins alone, without the orbital moments that spin–orbit coupling brings. The real moments on neptunium, and their order, may be quite different, or they may vanish.", "r²SCAN puts the filled 5f levels of neptunium too high and the empty ones too low, so the real gap may be much wider than r²SCAN's.", "r²SCAN+rVV10 can choose the wrong magnetic order, or give one to a crystal that really has none."], "caution": "The crystal's structure or ground state is in some doubt; see the notes after the results.", "structure": {"cell": {"a": 4.096, "b": 15.846, "c": 10.756}, "sites": [["Cs", "4c", 0, 0.2629, 0.25], ["Co", "4c", 0, 0.5395, 0.25], ["Np", "4a", 0, 0, 0], ["Se", "4c", 0, 0.947, 0.25], ["Se", "8f", 0, 0.3802, 0.5604]], "relaxed_in": "r²SCAN+rVV10", "starting_structure": "a calculated one from the Open Quantum Materials Database"}, "values": {"filled_shells": {"Cs 5p": {"electrons_per_atom": 6.0, "centre_eV": -8.71, "lower_mark_eV": -9.1, "upper_mark_eV": -8.4}, "Co 3d": {"electrons_per_atom": 7.6, "centre_eV": -2.05, "lower_mark_eV": -3.9, "upper_mark_eV": -0.3}, "Np 6d": {"electrons_per_atom": 2.4, "centre_eV": null, "lower_mark_eV": null, "upper_mark_eV": -1.1}, "Np 5f": {"electrons_per_atom": 4.0, "centre_eV": -0.88, "lower_mark_eV": -2.2, "upper_mark_eV": -0.3}, "Se 4p": {"electrons_per_atom": 4.7, "centre_eV": -2.78, "lower_mark_eV": -4.3, "upper_mark_eV": -1.2}}, "shares_within_0.3_eV_of_the_valence_band_top_percent": {"Co 3d": 46, "Np 5f": 27, "Se 4p": 17, "Np 6d": 6, "the rest": 4}, "shares_within_0.3_eV_of_the_conduction_band_bottom_percent": {"Np 5f": 53, "Co 3d": 23, "Se 4p": 16, "Np 6d": 5, "the rest": 3}, "shares_of_the_highest_filled_state_percent": {"Co 3d": 64, "Np 6d": 14, "Se 4p": 13, "Np 5f": 7, "the rest": 3}, "shares_of_the_lowest_empty_state_percent": {"Np 5f": 69, "Co 3d": 12, "Se 4p": 12, "Np 6d": 4, "the rest": 3}}, "ground_state": {"method": "r²SCAN+rVV10", "program": "our DFT code", "energy_above_hull_meV_per_atom": 0, "magnetic_order": "antiferromagnetic"}, "notes_on_the_results": {"notes": ["Part of Np 6d lies far down, among the s bands, which pull its lower mark down to −12.8 eV, and can pull its centre too, which comes out at −4.16 eV, so neither is given as a value.", "The highest energy at which Cs 5p holds most of the states is −8.36 eV, and the next band begins 3.15 eV above that.", "The remaining notes are on the crystal's structure and ground state.", "In its magnetic order, a distortion strains the crystal by up to 0.5% and shifts atoms by up to 0.02 Å, which is averaged out in the structure that is given.", "The ground state's band edges weren't searched for again with spin–orbit coupling, so its gap with that may be too wide."]}, "run_times": {"this_property": ["Our DFT code, r²SCAN+rVV10 single point with density of states (24 atoms, 48 k-points, 294-point k-mesh for the density of states, spin-polarised): 25 min on 16 vCPUs (Intel Xeon)."]}}